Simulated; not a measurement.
{"formula": "Rb2NaAl2(PO4)3", "space_group": "P2_1/c", "property": "refractive index and optical absorption", "method": {"name": "r²SCAN by independent particles, moved to HSE06's gap, without excitons, local fields, phonons or spin–orbit coupling", "program": "dft", "known_error": "In our tests on 54 crystals with direct gaps over 1.2 eV, it missed the refractive index measured below the gap by 3% on average, while Abbe numbers were about a quarter too high, and absorption near the edge was often only half the measured."}, "notes": ["The onsets share the error of HSE06's gap. In our tests on 19 crystals other than halides to which it gave over 6 eV, HSE06 missed the measured gap, mostly an edge of absorption, by 0.65 eV on average, and was usually too narrow.", "The remaining notes are on the crystal's structure and ground state.", "The gap in r²SCAN is typically 20 to 30% too narrow, by our tests."], "structure": {"cell": {"a": 4.849, "b": 8.198, "c": 28.349, "beta": 90.62}, "sites": [["Rb", "4e", 0.2239, 0.1432, 0.4522], ["Rb", "4e", 0.2382, 0.0207, 0.8292], ["Na", "4e", 0.2802, 0.5524, 0.5462], ["Al", "4e", 0.232, 0.0302, 0.2928], ["Al", "4e", 0.3142, 0.1876, 0.6042], ["P", "4e", 0.1963, 0.6904, 0.4521], ["P", "4e", 0.2576, 0.6614, 0.1428], ["P", "4e", 0.2743, 0.2162, 0.7086], ["O", "4e", 0.0368, 0.128, 0.339], ["O", "4e", 0.0822, 0.0874, 0.7281], ["O", "4e", 0.1179, 0.2243, 0.0589], ["O", "4e", 0.1901, 0.2365, 0.1572], ["O", "4e", 0.2338, 0.508, 0.4587], ["O", "4e", 0.2546, 0.1249, 0.2363], ["O", "4e", 0.2683, 0.6763, 0.6179], ["O", "4e", 0.2805, 0.7098, 0.9947], ["O", "4e", 0.3127, 0.5244, 0.1048], ["O", "4e", 0.349, 0.7515, 0.9067], ["O", "4e", 0.4246, 0.659, 0.793], ["O", "4e", 0.4666, 0.6477, 0.1831]], "relaxed_in": "r²SCAN", "starting_structure": "a calculated one from the Materials Project"}, "values": {"refractive_index_at_long_wavelengths": 1.54, "electronic_permittivity": 2.37, "refractive_index_at_589_nm": 1.55, "birefringence_at_long_wavelengths": 0.008, "birefringence_at_589_nm": 0.008, "abbe_number": 85, "onset_of_direct_absorption_at_1_per_μm_eV": 7.92, "onset_above_band_gap_eV": 1.27, "onset_of_direct_absorption_at_10_per_μm_eV": 8.96, "direct_absorption_at_589_nm_per_μm": 0, "efficiency_of_an_ideal_solar_cell_0.5_μm_thick_by_direct_absorption_percent": 0.0}, "ground_state": {"method": "r²SCAN", "program": "dft", "energy_above_hull_meV_per_atom": 0, "magnetic_order": "none"}, "notes_on_the_results": {"notes": ["Every transition is moved up by 1.11 eV, which makes the least direct gap 6.65 eV, as in HSE06. That is also its band gap.", "The transition across r²SCAN's least direct gap, at Γ, is forbidden or nearly so: its Kane energy 2|p|²/m is under 0.01 eV. The first transition at that point whose mean Kane energy is 1 eV or more lies 1.55 eV higher.", "Direct absorption that is under 1 per μm, but can still matter in a thick piece, begins at the least direct gap of 6.65 eV.", "Some polarisation reaches 1 per μm at 7.78 eV, and at 8.17 eV all of them do, a spread of 0.39 eV. The first polarisation lies at 34° from a and the last at 32° from c, 87° apart.", "Up to 14 eV, the mean ε₂, smoothed by 0.1 eV, has a peak of 2.5 at 11.7 eV."]}, "run_times": {"this_property": ["HSE06 single point with band energies (80 atoms, 6 k-points, bands at 6 k-points): 90 s on 32 vCPUs (Intel Xeon).", "r²SCAN single point with independent-particle optics (80 atoms, 18 k-points, 495 bands, k·p interpolation between the k-points): 1.8 min on 16 vCPUs (Intel Xeon).", "r²SCAN single point with independent-particle optics (80 atoms, 18 k-points, 1 k-point for the optics, 163 empty bands): 2.0 min on 16 vCPUs (Intel Xeon).", "Together these used 1.8 vCPU-hours."]}}